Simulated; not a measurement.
{"reaction": "Hf(NMe2) → Hf + NMe2", "what": "Loss of NMe2 from (dimethylamido)hafnium as a radical, in the gas", "ligands": {"NMe2": "dimethylamido"}, "about": "Each species is calculated as one uncharged molecule in vacuum, in its lowest form found, whatever its form in a real solid, liquid or vapour. Molecules are chosen to fill series, and some have never been made.", "series": ["Loss of NMe2 from M(NMe2) as a radical, in the gas", "Loss of X from HfX as a radical, in the gas", "Loss of NMe2 from Hf(NMe2)ₙ as a radical, in the gas"], "method": {"program": "The DFT code, in Gaussian basis sets, with all electrons and scalar relativity (X2C).", "structures": "Shapes, conformers and spins were searched with the learned potential OrbMol-v2. The lowest few of each spin were then relaxed in PBE0-D3(BJ), which also gave the harmonic vibrations. That used x2c-TZVPPall on C and H, and the energies' basis on other atoms.", "energies": "Single points on those structures, each with a search for lower electronic states, in x2c-TZVPPall (quadruple zeta from K on) with added diffuse functions, and with no counterpoise correction. Open shells are unrestricted, and so is a singlet where that lowers it. Each species has the spin that is lowest in ωB97M-V, which is the main method. ωB97M(2) is a double hybrid. Its second-order term can fail badly for a partly filled d shell, above all in the first row.", "CCSD(T)": "On restricted Hartree–Fock orbitals, in x2c-TZVPPall, plus MP2's change on going to x2c-QZVPPall with added diffuse functions. Hf to Hg instead have cc-pwCVTZ-PP and cc-pwCVQZ-PP, with core potentials. The valence is correlated, with any shells just under it, and the rest is frozen. It isn't extrapolated to a complete basis.", "thermal_terms": "An ideal gas at 1 bar, of rigid rotors with PBE0-D3(BJ)'s unscaled harmonic vibrations. The entropy of modes under about 100 cm⁻¹ is damped by Grimme's formula. Only one conformer counts, so entropies and free energies of floppy molecules are rough. All the methods share these terms, and the spin–orbit shift.", "charges_and_bond_orders": "Intrinsic charges and spin populations come from the DFT code's own form of intrinsic atomic orbitals, and bond orders are Wiberg–Mayer indices in similar orbitals.", "spin_orbit_coupling": "Only degenerate radicals' first-order lowering is counted, from their PBE0 orbitals, or for a free atom from the DFT code's built-in PBE atom."}, "check_against_measurements": "This reaction counts as unchecked, as the check had too few cases like it. On 30 measured transition metals' bond enthalpies (nearly all to F, Cl or methyl, and none of them to Zr or Hf), ωB97M-V is off by a mean of 18 kJ/mol (4.8%), and passes the marks that were set beforehand.", "check_of_the_search": "Of 139 random reactions that were searched again, with 2.5 times the effort and other random starts, 0 of 263 species and 2 of 32 saddles came out over 4 kJ/mol lower. The largest fall in a barrier was 41 kJ/mol (13%). The reaction enthalpies moved by a mean of 0.1 kJ/mol (0.04%). That leaves out 1 whose repeat hadn't ended.", "doubts": ["Hf has a degenerate ground state, whose spin–orbit lowering (about 37 kJ/mol to first order) is treated only roughly, and may be missed in part or wholly. Every method shares that error."], "products_less_reactants": {"enthalpy_at_298_K_kJ_per_mol": {"ωB97M-V": 335.8, "PBE0-D3(BJ)": 337.4, "r²SCAN-D4": 334.0, "ωB97M(2)": 353.1, "CCSD(T)": 353.9}, "agreement": "The 5 values agree on its sign. They span 20 kJ/mol, or 6% of ωB97M-V's.", "its_parts_kJ_per_mol": {"ωB97M-V electronic energy": 378.8, "spin–orbit shift": -36.7, "PBE0-D3(BJ) zero-point energy": -9.4, "heating to 298 K": 3.2}, "PBE0-D3(BJ)_entropy_at_298_K_J_per_mol_K": 132, "ωB97M-V_Gibbs_energy_at_1_bar_kJ_per_mol": {"298 K": 297, "500 K": 270, "700 K": 244}, "D3(BJ)_dispersion's_part_of_PBE0's_value_kJ_per_mol": 9.4}, "the_broken_bond_in_PBE0-D3(BJ)": {"ligand": "NMe2", "distances_Å": {"Hf–N": 1.968}, "bond_order": 1.21, "relaxed_force_constant_N_per_m": 371, "ligand's_intrinsic_charge_e": -0.22, "ligand's_Bader_charge_e": -0.55, "electronic_energy_to_part_the_unrelaxed_fragments_kJ_per_mol": 380, "their_relaxation_afterwards_kJ_per_mol": {"the rest": 0, "the ligand": -3}}, "ceilings_on_the_rate": {"method": "A rough ceiling, as no path was searched: the equilibrium constant, times the rate at which the two products would rejoin if every collision of hard spheres 5 Å across did so, and at most kT/h. A barrier to rejoining, a change of spin or the need to line up makes the real rate lower, perhaps by powers of ten. It's the forward rate alone, in the high-pressure limit, so a small molecule at a reactor's pressure can be far slower, and a surface far faster. The rates aren't checked against measurements, and an error of 10 kJ/mol changes one 8-fold at 300 °C. The methods share their entropies, whose error can be tenfold too, and isn't in the spread.", "200 °C": {"log10_of_the_rate_per_s": {"ωB97M-V": -20.4, "PBE0-D3(BJ)": -20.6, "r²SCAN-D4": -20.2, "ωB97M(2)": -22.3, "CCSD(T)": -22.4}, "spread_across_methods_in_powers_of_ten": 2.2, "in_ωB97M-V": {"set_by": "the products' parting", "ΔH_kJ_per_mol": 336, "log10_of_the_prefactor_of_exp(−ΔH/RT)_per_s": 16.7}}, "300 °C": {"log10_of_the_rate_per_s": {"ωB97M-V": -14.0, "PBE0-D3(BJ)": -14.1, "r²SCAN-D4": -13.8, "ωB97M(2)": -15.5, "CCSD(T)": -15.6}, "spread_across_methods_in_powers_of_ten": 1.8, "in_ωB97M-V": {"set_by": "the products' parting", "ΔH_kJ_per_mol": 336, "log10_of_the_prefactor_of_exp(−ΔH/RT)_per_s": 16.7}}, "400 °C": {"log10_of_the_rate_per_s": {"ωB97M-V": -9.4, "PBE0-D3(BJ)": -9.6, "r²SCAN-D4": -9.3, "ωB97M(2)": -10.8, "CCSD(T)": -10.8}, "spread_across_methods_in_powers_of_ten": 1.5, "in_ωB97M-V": {"set_by": "the products' parting", "ΔH_kJ_per_mol": 336, "log10_of_the_prefactor_of_exp(−ΔH/RT)_per_s": 16.6}}}, "species": [{"species": "Hf(NMe2)", "name": "(dimethylamido)hafnium", "formula": "C2H6HfN", "spin": "doublet", "⟨S²⟩_in_ωB97M-V": 0.762, "spins_tried": ["doublet", "quartet"], "starts_relaxed": {"by the learned potential": 34, "by DFT, until clearly higher": 2}, "in_PBE0-D3(BJ)": {"bonds_to_the_centre": [{"ligand": "NMe2", "count": 1, "distances_Å": {"Hf–N": 1.968}, "bond_order": 1.21, "relaxed_force_constant_N_per_m": 371, "ligand's_intrinsic_charge_e": -0.22}], "centre's_charge_e": {"intrinsic": 0.22, "Bader": 0.55}, "centre's_intrinsic_spin_population": 1.04, "dipole_moment_D": 1.43, "highest_filled_level_eV": -4.12, "orbital_gap_eV": 2.83, "zero_point_energy_kJ_per_mol": 212.2, "entropy_at_298_K_J_per_mol_K": 334, "strongest_harmonic_infrared_bands_[cm⁻¹,km/mol]": [[970, 75], [1211, 38], [2991, 120], [3045, 49], [3073, 75]], "atoms_Å": "Hf 0.000 0.000 0.000; C -0.019 1.728 2.454; N -0.779 1.209 1.343; C -2.153 1.646 1.300; H -0.453 1.422 3.414; H 0.023 2.824 2.431; H 1.009 1.354 2.418; H -2.223 2.737 1.214; H -2.700 1.337 2.200; H -2.663 1.210 0.434"}}, {"species": "Hf", "name": "hafnium atom", "formula": "Hf", "spin": "triplet", "⟨S²⟩_in_ωB97M-V": 2.003, "spins_tried": ["singlet", "triplet", "quintet"], "electronic_energies_of_other_low_spins_over_this_one_kJ_per_mol": {"broken-symmetry singlet (a mixture of spins, with ⟨S²⟩ = 1.00 in ωB97M-V)": {"ωB97M-V": 28.6, "PBE0-D3(BJ)": 30.5, "r²SCAN-D4": 19.1, "ωB97M(2)": 29.6}}, "in_PBE0-D3(BJ)": {"centre's_intrinsic_spin_population": 2.0, "dipole_moment_D": 0.0, "highest_filled_level_eV": -4.44, "orbital_gap_eV": 2.96, "zero_point_energy_kJ_per_mol": 0.0, "entropy_at_298_K_J_per_mol_K": 187, "atoms_Å": "Hf 0.000 0.000 0.000"}}, {"species": "NMe2", "name": "dimethylaminyl radical", "formula": "C2H6N", "smiles": "C[N]C", "spin": "doublet", "⟨S²⟩_in_ωB97M-V": 0.754}], "run_times": ["search over shapes, conformers and spins, with the learned potential OrbMol-v2, 2 runs (9 to 10 atoms): 11 to 25 s each on 4 vCPUs (AMD EPYC, Intel Xeon).", "PBE0-D3(BJ) relaxations and vibrations, in the DFT code, 3 runs (1 to 10 atoms): 16 to 655 s each on 4 vCPUs (AMD EPYC, Intel Xeon).", "single points in four functionals, with PBE0's charges and bond orders, in the DFT code, 4 runs (1 to 10 atoms): 31 to 342 s each on 4 vCPUs (AMD EPYC).", "PBE0 single points without and with spin–orbit coupling, in the DFT code, 3 runs (1 to 10 atoms): 11 to 42 s each on 4 vCPUs (AMD EPYC).", "CCSD(T) in a triple-zeta basis, and MP2 in a quadruple-zeta one, in the DFT code (10 atoms): 451 s on 16 vCPUs (AMD EPYC).", "CCSD(T) in a triple-zeta basis, and MP2 in a quadruple-zeta one, in the DFT code (1 atoms): 37 s on 4 vCPUs (AMD EPYC).", "CCSD(T) in a triple-zeta basis, and MP2 in a quadruple-zeta one, in the DFT code (9 atoms): 28 s on 8 vCPUs (AMD EPYC).", "PBE0-D3(BJ) single points of the two unrelaxed fragments, in the DFT code (1 atoms): 11 s on 4 vCPUs (AMD EPYC)."]}